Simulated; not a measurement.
{"formula": "C18H10CuN4O4", "space_group": "P-1", "property": "surface energy and band edges", "of": {"face": "(1 0 -1)", "terminations": ["H, with 2 H (out of CONH4) at 0.12 Å, C3N at 0.82 Å, 2 C at 1.74 Å, C2H at 1.86 Å, H at 1.98 Å, C2N2 (out of C3N2) at 2.76 Å, 2 C at 3.78 Å, Cu at 4.36 Å, H at 4.57 Å, CONH2 (out of CONH4) at 4.76 Å and CO at 5.10 Å beneath it as cut", "H, with 2 H (out of CONH4) at 0.12 Å, C3N at 0.82 Å, H at 1.28 Å, O at 1.53 Å, 2 C at 1.74 Å, C2H at 1.86 Å, H at 1.98 Å, C (out of C3N2) at 2.14 Å, CO at 2.29 Å, CO at 2.61 Å, C3N2 at 2.76 Å, O at 3.37 Å, H at 3.62 Å, 2 C at 3.78 Å, Cu at 4.36 Å, H at 4.57 Å, CONH2 (out of CONH4) at 4.76 Å and CO at 5.10 Å beneath it as cut"]}, "method": {"name": "r²SCAN+rVV10 on a slab", "program": "dft"}, "notes": ["The cut isn't flat, but goes round some atoms.", "The cut breaks 0.9 Cu–O (1.99 Å) bonds per nm², for the two new faces together.", "The slab's two sides differ, so its energy and stress are their means, and any pair of numbers is in the order of the terminations.", "The slab is bare and stoichiometric. A learned potential (PET-OMat) chose its cut.", "The remaining notes are on the crystal's structure and ground state.", "r²SCAN binds monovalent Cu in oxides too weakly against divalent Cu and the metal, by about 0.1 eV for each Cu atom in our test against measurement. So it makes Cu₂O unstable against CuO and Cu, though the real one is stable.", "Without a U, the gap in r²SCAN+rVV10 of a compound with moments on an open d shell can be several times too narrow.", "r²SCAN+rVV10 can choose the wrong magnetic order, or give one to a crystal that really has none."], "caution": "Some of these results are doubtful; see the notes after them.", "structure": {"cell": {"a": 6.726, "b": 8.203, "c": 13.699, "alpha": 103.65, "beta": 95.37, "gamma": 93.64}, "sites": [["Cu", "2i", 0.0989, 0.5311, 0.4053], ["C", "2i", 0.0162, 0.5798, 0.8034], ["C", "2i", 0.0199, 0.1969, 0.4484], ["C", "2i", 0.0175, 0.0829, 0.5174], ["C", "2i", 0.0306, 0.7187, 0.9834], ["C", "2i", 0.0506, 0.8504, 0.1502], ["C", "2i", 0.1266, 0.0752, 0.8688], ["C", "2i", 0.1148, 0.6097, 0.9012], ["C", "2i", 0.1488, 0.2071, 0.0354], ["C", "2i", 0.169, 0.3492, 0.2151], ["C", "2i", 0.2567, 0.4128, 0.7361], ["C", "2i", 0.2518, 0.2416, 0.137], ["C", "2i", 0.2908, 0.5313, 0.9145], ["C", "2i", 0.3614, 0.4304, 0.8317], ["C", "2i", 0.3795, 0.7953, 0.406], ["C", "2i", 0.4295, 0.1721, 0.1622], ["C", "2i", 0.4242, 0.3259, 0.3346], ["C", "2i", 0.485, 0.7847, 0.7385], ["C", "2i", 0.4976, 0.043, 0.5477], ["O", "2i", 0.0197, 0.8547, 0.6435], ["O", "2i", 0.0721, 0.356, 0.4938], ["O", "2i", 0.32, 0.7094, 0.4671], ["O", "2i", 0.338, 0.7555, 0.3128], ["N", "2i", 0.0885, 0.4847, 0.7221], ["N", "2i", 0.1286, 0.7479, 0.0768], ["N", "2i", 0.2261, 0.1028, 0.9599], ["N", "2i", 0.2558, 0.3901, 0.3113], ["H", "2i", 0.0442, 0.1373, 0.5982], ["H", "2i", 0.1848, -0.0091, 0.8067], ["H", "2i", 0.1293, 0.8743, 0.2258], ["H", "2i", 0.3114, 0.3396, 0.6689], ["H", "2i", 0.3667, 0.5535, 0.9903], ["H", "2i", 0.3462, 0.8313, 0.7144], ["H", "2i", 0.4109, -0.009, 0.5979], ["H", "2i", 0.4961, 0.0867, 0.1036], ["H", "2i", 0.497, 0.3666, 0.8371], ["H", "2i", 0.4885, 0.36, 0.4131]], "relaxed_in": "r²SCAN+rVV10", "starting_structure": "a measured one from the Crystallography Open Database", "slab": {"atoms": 222, "thickness_A": 18.7, "surface_cell": {"a": 8.2, "b": 14.93, "gamma": 72.3}}}, "values": {"mean_surface_energy_J_per_m2": null, "ionisation_energy_eV": null, "electron_affinity_eV": null}, "ground_state": {"method": "r²SCAN+rVV10", "program": "dft", "energy_above_hull_meV_per_atom": 247, "magnetic_order": "antiferromagnetic"}, "notes_on_the_results": {"notes": ["As cut, the slab has an electric field inside, from a polar cut or from charge that passes between its sides, and it wasn't relaxed. Another termination of this face needn't have one. Such a field tilts a slab's levels, and makes its energy depend on its thickness. So its figures are unreliable, and none is given as a value.", "The remaining notes are on the crystal's structure and ground state.", "The crystal's relaxation moved far from the starting structure."], "on_the_method": {"known_error": "None applies, since it gives no value."}}, "run_times": {"this_property": ["The learned potential PET-OMat, first guess at the structure, which DFT may not use (74 atoms): 42 s on 4 vCPUs (Intel Xeon).", "The learned potential PET-OMat, screening and relaxations of candidate slabs, 8 runs: from 9 s (at most 96 atoms) to 14 min (at most 200 atoms, 1 face) on 16 vCPUs, summing to 49 min.", "r²SCAN+rVV10 relaxation in a fixed cell, 4 runs (spin-polarised, cell with vacuum): from 2.1 min (148 atoms, 3 k-points, 11 steps) to 8.8 min (148 atoms, 6 k-points, 16 steps) on 16 vCPUs, summing to 24 min.", "r²SCAN+rVV10 single point, 15 runs (spin-polarised): from 60 s (148 atoms, 6 k-points, cell with vacuum) to 26 min (222 atoms, 28 k-points, cell with vacuum) on 16 vCPUs, summing to 70 min.", "r²SCAN+rVV10 single point (222 atoms, 28 k-points, spin-polarised, cell with vacuum): 24 min on 32 vCPUs (Intel Xeon).", "r²SCAN+rVV10 single point with band energies, 3 runs (spin-polarised): from 65 s (74 atoms, 12 k-points, bands at 1 k-point) to 15 min (222 atoms, 6 k-points, bands at 17 k-points, cell with vacuum) on 16 vCPUs (Intel Xeon), summing to 24 min.", "HSE06 single point with band energies (74 atoms, 12 k-points, bands at 6 k-points, spin-polarised): 98 s on 32 vCPUs (AMD EPYC).", "HSE06 single point, 2 runs (148 atoms, 2 k-points, spin-polarised, cell with vacuum): 5.5 to 5.8 min each on 16 vCPUs (Intel Xeon).", "Together these used 61 vCPU-hours.", "These runs were for 4 cuts of its faces together."]}}